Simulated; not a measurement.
{"formula": "SrRuO3", "space_group": "P2_1/m", "property": "lattice thermal conductivity", "of": {"temperature_K": 600}, "method": {"name": "the phonons' Boltzmann equation with three-phonon, four-phonon and isotope scattering but none by spins, and wave-like tunnelling between branches, on forces from r²SCAN", "program": "The DFT code, phono3py 4.13 and FourPhonon 1.3, with our own scripts for the force constants", "known_error": "In our test of r²SCAN near 300 K on 44 crystals that are bonded in three dimensions, it lay typically 13% above single crystals' measured values and 50% above polycrystals', and one in ten was off by a factor of 2. None of those was a metal or a magnet, or held hydrogen."}, "notes": ["The crystal is taken as perfectly ordered, and any mixing of its elements on one kind of site, as in a solid solution, would usually lower the conductivity, and greatly if their masses differ widely.", "The conductivity is a mean over directions, for the perfect lattice as it is at 0 K, whether or not that survives to this temperature.", "The force constants were fitted to the forces in 70 randomly displaced supercells, with Born charges found by perturbation theory with PBEsol+U, on the crystal as relaxed in that, with a U of 3.5 eV on Ru.", "The forces are those of the antiferromagnetic state that was calculated, at 0 K. Heat that the spins carry is left out, and so is their scattering of phonons. That scattering would lower the lattice's part, above all where the spins are disordered. In our test at 300 K, MnF₂, MnO and MnTe, and NiO and Fe₂O₃ with a U, came out at 0.7 to 1.4 times their measured conductivities, but Cr₂O₃ at 3.4 times.", "The strongest bonds set the cubic forces' share, which says little of a loosely held atom.", "The carriers' medians are weighted by the heat that each mode carries, and that of the free path needn't be the product of the other two. These medians follow whichever modes still carry the heat, so more scattering can raise them.", "The carriers' speed along a direction is only its part that way, and the figures that name no direction are of the mean.", "Branches are counted from the lowest at each wavevector.", "The phonons' mesh has 945 wavevectors, and a listed mode's share of the heat is that of all its equivalent wavevectors together. The modes nearest Γ also stand for the longer waves that the mesh misses, so their shares, and those of the lowest frequencies, depend on the mesh. The four-phonon rates are sampled at random, so the lifetime and share of a mode that is scattered mostly that way can be far off.", "Tunnelling between branches is in the conductivity, and is left out of the shares of the heat and of the medians.", "An element's sites are numbered in the order in which the structure lists them.", "The heat capacity and the diffusivity too are the vibrations' alone.", "Wavevectors q are in the reciprocal axes of the conventional cell.", "The remaining notes are on the crystal's structure and ground state.", "r²SCAN can choose the wrong magnetic order, or give one to a crystal that really has none."], "caution": "The crystal's structure or ground state is in some doubt; see the notes after the results.", "values": {"conductivity_W_per_m_K": 4.0, "conductivity_by_axis_W_per_m_K": {"a": 2.1, "b": 6.9, "c": 2.7}, "principal_conductivities_W_per_m_K": [2.0, 3.1, 6.9], "isotopically_pure_conductivity_W_per_m_K": 4.0, "conductivity_in_100_nm_grains_W_per_m_K": 3.2, "conductivity_by_axis_within_one_100_nm_grain_W_per_m_K": {"a": 1.6, "b": 5.7, "c": 2.1}, "frequency_below_which_heat_is_carried_in_100_nm_grains_cm-1": {"50%": 96, "90%": 285}, "percent_of_heat_by_the_lowest_three_branches_in_100_nm_grains": 56, "lattice_thermal_diffusivity_mm2_per_s": 1.3, "isochoric_heat_capacity_MJ_per_m3_K": 2.96, "heat_carriers": {"median_free_path_nm": 13, "median_speed_km_per_s": 3.1, "median_lifetime_ps": 3.7, "percent_of_heat_capacity_that_carries_half_the_heat": 1.2}, "heat_carriers_along_the_best_direction": {"median_speed_km_per_s": 2.6, "median_lifetime_ps": 2.5, "percent_of_heat_capacity_that_carries_half_the_heat": 1.9}, "heat_carriers_along_the_worst_direction": {"median_speed_km_per_s": 2.0, "median_lifetime_ps": 6.0, "percent_of_heat_capacity_that_carries_half_the_heat": 0.33}, "frequency_below_which_heat_is_carried_cm-1": {"50%": 77, "90%": 249}, "percent_of_heat_by_frequency_cm-1": {"0 to 50": 26, "50 to 100": 35, "100 to 150": 13, "150 to 200": 12, "200 to 250": 4, "250 to 300": 2, "300 to 350": 0, "350 to 400": 0, "400 to 450": 2, "over 450": 5}, "percent_of_heat_by_branch": {"1": 18, "2": 25, "3": 22, "4": 3, "5": 2, "6": 2, "7 to 30": 28}, "modes_that_carry_the_most_heat": [{"branch": 3, "at": "q = (0, 1/15, 0)", "equivalent_wavevectors": 2, "frequency_cm-1": 50, "speed_km_per_s": 7.2, "lifetime_ps": 22, "percent_of_heat": 4.0}, {"branch": 3, "at": "q = (0, 1/15, 1/7)", "equivalent_wavevectors": 4, "frequency_cm-1": 65, "speed_km_per_s": 6.4, "lifetime_ps": 9.1, "percent_of_heat": 2.2}, {"branch": 3, "at": "q = (1/9, 0, 0)", "equivalent_wavevectors": 2, "frequency_cm-1": 33, "speed_km_per_s": 5.3, "lifetime_ps": 26, "percent_of_heat": 2.1}, {"branch": 2, "at": "q = (1/9, 1/15, 0)", "equivalent_wavevectors": 4, "frequency_cm-1": 32, "speed_km_per_s": 3.5, "lifetime_ps": 28, "percent_of_heat": 1.9}, {"branch": 2, "at": "q = (0, 0, 1/7)", "equivalent_wavevectors": 2, "frequency_cm-1": 25, "speed_km_per_s": 3.4, "lifetime_ps": 41, "percent_of_heat": 1.8}, {"branch": 3, "at": "q = (1/9, 1/15, 0)", "equivalent_wavevectors": 4, "frequency_cm-1": 59, "speed_km_per_s": 6.5, "lifetime_ps": 7.3, "percent_of_heat": 1.8}, {"branch": 3, "at": "q = (0, 0, 1/7)", "equivalent_wavevectors": 2, "frequency_cm-1": 47, "speed_km_per_s": 6.2, "lifetime_ps": 10.0, "percent_of_heat": 1.4}, {"branch": 1, "at": "q = (1/9, 1/15, 0)", "equivalent_wavevectors": 4, "frequency_cm-1": 28, "speed_km_per_s": 3.2, "lifetime_ps": 23, "percent_of_heat": 1.4}], "heat_capacity_weighted_anharmonic_linewidth_percent_of_frequency": 3.2, "cubic_forces_at_classical_thermal_displacements_percent_of_harmonic": 22, "four_phonon_percent_of_heat_carrying_phonons_scattering": 22, "tunnelling_percent_of_conductivity": 8}, "structure": {"cell": {"a": 6.19, "b": 3.241, "c": 6.656, "beta": 101.65}, "sites": [["Sr", "2e", 0.1771, 0.25, 0.2772], ["Ru", "2e", 0.6689, 0.25, 0.1635], ["O", "2e", 0.1388, 0.25, 0.8735], ["O", "2e", 0.5487, 0.25, 0.8483], ["O", "2e", 0.7573, 0.25, 0.4417]], "relaxed_in": "r²SCAN", "starting_structure": "a calculated one from the Alexandria database"}, "ground_state": {"method": "r²SCAN", "program": "dft", "energy_above_hull_meV_per_atom": 67, "magnetic_order": "antiferromagnetic"}, "notes_on_the_results": {"notes": ["The direction of the lowest principal value lies 22° from a.", "The conductivity would be 36% higher without four-phonon scattering, and 2% lower in the relaxation-time approximation.", "Our own correction for the longest sound waves, which phono3py's mesh samples poorly, gives 11% of the conductivity.", "The grains' walls are taken to scatter every phonon. The conductivity in grains includes 0.31 W/(m K) of tunnelling, which was calculated again with the walls' scattering added to the modes' widths. The values by axis within one grain include tunnelling.", "Tunnelling isn't calculated again for the mean values without four-phonon scattering and with one isotope of each element, but is held at 0.30 W/(m K).", "By the fitted force constants, the lowest optical mode at Γ is 106 cm⁻¹, with 43% of its kinetic energy on Ru, 30% on Sr and 27% on O (17% on O3); and the lowest mode of the waves that double the cell, at q = (0, 0, 1/2), is 45 cm⁻¹, moving the atoms mostly along a, with 45% of its kinetic energy on Sr, 40% on Ru and 15% on O. A mode can be low because its atoms are heavy, so these shares needn't show which atom is held most loosely.", "A separate calculation of its harmonic spectrum, by frozen waves, found no imaginary mode at its own wavevectors.", "The remaining notes are on the crystal's structure and ground state.", "The crystal lies 67 meV per atom above another structure of this formula, one from the Materials Project in space group Pnma.", "Without a U, the gap in r²SCAN of a compound with moments on an open d shell can be several times too narrow.", "The ground state leaves out spin–orbit coupling, which is strong on Ru, and can change or remove the moments, and with them the order and any gap."]}, "run_times": {"this_property": ["Drawing of randomly displaced supercells: 2 s on 4 vCPUs (AMD EPYC).", "r²SCAN single point, 74 runs (spin-polarised): from 18 s (60 atoms, 10 k-points) to 1.9 min (100 atoms, 10 k-points) on 16 vCPUs, summing to 67 min.", "PBEsol+U single point, 4 runs (20 atoms, spin-polarised): from 11 s (18 k-points, light settings) to 25 s (40 k-points) on 4 vCPUs (AMD EPYC), summing to 67 s.", "PBEsol+U single point (20 atoms, 144 k-points, spin-polarised): 14 s on 16 vCPUs (AMD EPYC).", "PBEsol+U search for the lowest filling of the orbitals, 2 runs (20 atoms, 15 k-points, spin-polarised, light settings): 8 to 15 s each on 4 vCPUs (AMD EPYC).", "PBEsol+U relaxation (20 atoms, 40 k-points, spin-polarised, 7 steps): 17 s on 16 vCPUs (AMD EPYC).", "PBEsol+U single point with band energies, 3 runs (20 atoms, 144 k-points, spin-polarised): from 11 s (bands at 24 k-points) to 23 s (bands at 84 k-points) on 16 vCPUs (AMD EPYC), summing to 52 s.", "PBEsol+U DFPT permittivity and Born charges with their ground state (20 atoms, 60 k-points, 120-point k-mesh for the field's response in a reduced basis, spin-polarised): 3.9 min on 16 vCPUs (AMD EPYC).", "phono3py and FourPhonon, phonon Boltzmann transport with three-phonon scattering and randomly sampled four-phonon processes, after a fit of force constants to given forces (10 atoms, 945 three-phonon q-points): 5.6 min on 16 vCPUs (Intel Xeon).", "Together these used 21 vCPU-hours."]}}